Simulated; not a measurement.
{"formula": "CdAlAsSe", "space_group": "R3m", "property": "point defect", "of": {"defect": "Se vacancy"}, "method": {"name": "DD-RSH-CAM supercell at one k-point, with the atoms held where r²SCAN+rVV10 left them after a search in PBEsol, and corrected for its size", "program": "VASP 6.6.1, with our DFT code for the band gap and the permittivities, and pydefect 0.10.1 for the correction", "known_error": "Seven anion vacancies' levels were 0.2 eV from measured ones on average."}, "notes": ["Charges from +2 to −4 were calculated, in a supercell of 48 atoms whose images lie 11.0 Å apart. There, at one mean-value k-point, away from Γ, VASP relaxed 20 defect structures with PBEsol, and then, with r²SCAN+rVV10, the best at each charge that the defect held. A relaxation stops, often at its first step in the second functional, once it is predicted to gain under 4 meV more in the first or 8 meV in the second, and that gain is counted. One that runs out of steps may have up to 50 meV left. The size correction (after Kumagai and Oba) uses a static permittivity of 10.0 to 10.5 by axis.", "The remaining notes are on the crystal's structure and ground state.", "The gap in r²SCAN+rVV10 is typically 20 to 30% too narrow, by our tests."], "structure": {"cell": {"a": 4.104, "c": 20.663}, "sites": [["Cd", "3a", 0, 0, 0], ["Al", "3a", 0, 0, 0.4935], ["As", "3a", 0, 0, 0.1254], ["Se", "3a", 0, 0, 0.6105]], "relaxed_in": "r²SCAN+rVV10", "starting_structure": "a calculated one, made by putting other elements into a structure from the Materials Project or the Crystallography Open Database and relaxing it with the learned potential PET-OMat"}, "values": {"host_band_gap_eV": 2.34, "stable_charges": [2, 0], "transition_levels": [{"charges": "+2/0", "above_valence_band_eV": 0.76, "below_conduction_band_eV": 1.58}]}, "ground_state": {"method": "r²SCAN+rVV10", "program": "our DFT code", "energy_above_hull_meV_per_atom": 11, "magnetic_order": "none"}, "notes_on_the_results": {"notes": ["VASP then ran DD-RSH-CAM on five of the defect's structures and on the perfect cell, with the atoms held. Those are the states that were stable in r²SCAN or might become so, and the hybrid hasn't tested any other charge. The valence-band top is the perfect cell's highest level, moved by r²SCAN's step from its k-point to the true top, and the gap of 2.3 eV is DD-RSH-CAM's by our DFT code. DD-RSH-CAM's share of exact exchange falls from 100% at short range to 14% at long range, which is the inverse of the crystal's electronic permittivity, and is half way between at 0.4 Å.", "As the Fermi level rises through the gap, the defect's charge goes from +2 to 0. (+2/0) lies 0.76 eV above the valence-band top and 1.58 eV below the conduction-band bottom. It takes more than one electron at once (negative U), and there the charge +1 lies 0.36 eV higher. No negative state was found to be stable in the gap (though the crossing (0/−1) lies only 0.04 eV inside the conduction band).", "Counting from the valence-band top, the study from r²SCAN+rVV10's energies, in HSE06's gap of 2.0 eV, has (+2/0) at 0.39 eV. That puts (+2/0) 1.61 eV below HSE06's conduction-band bottom.", "At a charge of +2, its nearest Al (at first 2.42 Å away) moves about 0.5 Å outwards, and its 3 nearest Cd (at first 2.64 Å away) move about 0.35 Å outwards. At a charge of 0, its nearest Al (at first 2.42 Å away) moves about 0.25 Å outwards, and its 3 nearest Cd (at first 2.64 Å away) move about 0.65 Å inwards."]}, "run_times": {"this_property": ["Our DFT code, r²SCAN DFPT permittivity and Born charges with their ground state (4 atoms, 196 k-points, 9×9×9 k-mesh for the density and further k-points of its own for the field's response): 51 s on 4 vCPUs (AMD EPYC).", "Our DFT code, RPA@r²SCAN dielectric matrix at one q-point with its ground state (4 atoms, 4 k-points, 902 empty bands, 150 eV screening cutoff): 7 s on 16 vCPUs (AMD EPYC).", "Our DFT code, DD-RSH-CAM single point (4 atoms, 108 k-points): 17 s on 16 vCPUs (AMD EPYC).", "Our DFT code, r²SCAN single point, 2 runs (4 atoms): 6 s (108 k-points) and 7 s (400 k-points) on 4 vCPUs (Intel Xeon 6975P-C).", "Our DFT code, r²SCAN single point with band energies, 3 runs (4 atoms): from 4 s (108 k-points, bands at 3 k-points) to 10 s (108 k-points, bands at 68 k-points) on 4 vCPUs, summing to 21 s.", "Our DFT code, HSE06 single point (4 atoms, 108 k-points): 13 s on 16 vCPUs (AMD EPYC).", "Our DFT code, r²SCAN DFPT Γ-point phonons, permittivity and Born charges with their ground state (4 atoms, 196 k-points, 9×9×9 k-mesh for the density and further k-points of its own for the field's response): 78 s on 4 vCPUs (AMD EPYC).", "pydefect, finite-size charge corrections, 26 runs: 2 to 4 s each on 4 vCPUs (AMD EPYC), summing to 63 s.", "Its runs, timed or not, include those on the perfect crystal, and the semilocal search for the defect's structures."]}}